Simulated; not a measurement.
{"formula": "Ba3Ti3O6(BO3)2", "space_group": "P-62m", "property": "vacancy", "of": {"defect": "O vacancy", "site": ["O", "3f", 0.7363, 0, 0], "charge": 0}, "method": {"name": "r²SCAN supercell, relaxed in a fixed cell", "program": "dft", "known_error": "In 25 pure metals the vacancy's energy was 0.3 eV from the measured one on average and up to 1.1 eV off, and O's in twelve oxides 0.8 eV and up to 1.9; no alloy or metallic compound was checked, and of magnetic compounds only two oxides, whose O vacancies were 0.3 and 0.9 eV too high."}, "notes": ["It is in a supercell of 120 atoms that repeats every 11.6 Å.", "In the compound the chemical potential of O is at most its element's, and wherever it is lower, the vacancy costs less by as much.", "This functional tends to spread electrons that may really be localised, with a distortion and a deep level, and no starting structure was made to localise a single one.", "Only the neutral defect was calculated, though in a crystal with a gap a charged one may cost less.", "An element's sites are numbered in the order in which the structure lists them.", "The remaining notes are on the crystal's structure and ground state.", "The gap in r²SCAN is typically 20 to 30% too narrow, by our tests."], "caution": "Some of these results are doubtful; see the notes after them.", "structure": {"cell": {"a": 8.8, "c": 3.814}, "sites": [["Ba", "3f", 0.4041, 0, 0], ["Ti", "3g", 0.7657, 0, 0.5], ["B", "2d", "1/3", "2/3", 0.5], ["O", "3f", 0.7363, 0, 0], ["O", "3g", 0.1855, 0, 0.5], ["O", "6k", 0.1858, 0.6813, 0.5]], "relaxed_in": "r²SCAN", "starting_structure": "a measured one from the Crystallography Open Database"}, "values": {"formation_energy_with_its_atom_put_in_its_element_eV": 4.37, "the_same_with_no_atom_moved_eV": 6.16, "element_as": "O₂ molecules", "change_of_net_moment_muB": 0.0}, "ground_state": {"method": "r²SCAN", "program": "dft", "energy_above_hull_meV_per_atom": 14, "magnetic_order": "none"}, "notes_on_the_results": {"notes": ["Of the sites that DFT relaxed, the cheapest is O1.", "Relaxing moves the nearest atoms: 2 Ti by 0.20 Å outwards. The distances that shorten by 0.4 Å or more, to under 3.6 Å, are 2 O–O from 3.81 to 3.20 Å.", "The crystal's gap in r²SCAN is 2.64 eV, and the vacancy leaves 2.0 electrons in the conduction band or near it. Electrons or holes crowd the band of so small a cell, and an estimate of that, 0.35 eV, has been taken off the energy. Even so, the vacancy's energy can lie 0.5 eV from a lone one's.", "The vacancy is set against the supercell relaxed without it, which lies 0.13 eV under the undistorted crystal. A learned potential (PET-OMat) gave DFT its first guesses. It finds the crystal itself ready to distort, as DFT does, so it didn't look for other minima, and one may be lower. From the undistorted crystal, DFT reached the same energy. Also relaxed: O3 from the undistorted crystal, 1.70 eV higher (its largest move is O's 0.20 Å and its highest filled level lies about 1.9 eV above the valence band). A further site was relaxed only with that potential, which puts O2 higher, though it can misrank them."]}, "run_times": {"this_property": ["The learned potential PET-OMat, relaxations of a supercell with a vacancy (119 atoms, 3 defect positions): 6.0 min on 16 vCPUs (AMD EPYC).", "r²SCAN relaxation in a fixed cell, 5 runs (4 k-points): from 37 s (119 atoms, 5 steps) to 88 s (119 atoms, 14 steps) on 16 vCPUs, summing to 4.3 min.", "r²SCAN single point, 12 runs: from 24 s to 4.5 min (both of those: 119 atoms, 4 k-points, spin-polarised) on 16 vCPUs, summing to 14 min.", "r²SCAN single point, 2 runs (20 atoms): 9 s (24 k-points) and 32 s (162 k-points) on 4 vCPUs (Intel Xeon).", "Together these used 6.6 vCPU-hours.", "Its runs, timed or not, include those on the perfect crystal, but not any shared ones behind its element's energy."]}}